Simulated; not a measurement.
{"formula": "Sb2F7", "space_group": "P2_1/m", "property": "Seebeck coefficient against doping and temperature", "of": {"carriers": "electrons"}, "method": {"name": "Boltzmann equation at a constant relaxation time, on HSE06's bands with spin–orbit coupling, as our own script fitted them to its levels and r²SCAN's", "program": "The DFT code and BoltzTraP2 26.3.1", "known_error": "In our only tests with gaps over 1 eV in r²SCAN, on three oxides and TiCoSb, whose gaps reach 2.2 eV, it fell short of all 14 measured coefficients, typically by a third. Our checks add no k-points between the lines that a note describes, so a value can occasionally be off by several times what they show, above all where many bands cross near an edge, as in a supercell."}, "notes": ["Each mass is that of one parabolic band with as many electrons and the same conductivity or Seebeck coefficient.", "The values without an axis are for grains of all orientations side by side. In so low a symmetry the axes are the conductivity's principal ones, which are found anew at each doping and temperature.", "While one sign of carrier conducts, the coefficient depends on how the relaxation time changes with energy, and not on its length. The second set of values has scattering in proportion to the density of states, which in doped crystals missed measurements by more, nearly always falling short, and sometimes had the wrong sign.", "The highest power factor is sought among the dopings of 10¹⁷ to 10²¹ per cm³ that give the coefficient the carriers' own sign, and leave the Fermi level within 0.5 eV of the gap.", "Doping only moves the Fermi level in the static crystal's bands, which is crude at 10²¹ per cm³. Phonon drag and polarons are left out, and whether the crystal can be so doped or so heated isn't calculated.", "The remaining notes are on the crystal's structure and ground state.", "The gap of a halide in r²SCAN+rVV10 is typically 25 to 35% too narrow, by our tests."], "values": {"net_doping_per_cm3": [1e+18, 1e+19, 1e+20, 1e+21], "seebeck_coefficient_microvolt_per_K": {"300 K": [-646, -448, -257, -91], "600 K": [-723, -525, -327, -134], "900 K": [-751, -552, -354, -153]}, "seebeck_coefficient_with_scattering_by_density_of_states_microvolt_per_K": {"300 K": [-574, -376, -186, -63], "600 K": [-682, -484, -290, -125], "900 K": [-740, -542, -345, -163]}, "seebeck_coefficient_by_axis_microvolt_per_K": {"best conducting": {"300 K": [-665, -468, -276, -102], "600 K": [-735, -536, -338, -139], "900 K": [-757, -558, -359, -156]}, "second": {"300 K": [-620, -422, -229, -58], "600 K": [-688, -490, -292, -100], "900 K": [-720, -522, -324, -146]}, "third": {"300 K": [-641, -443, -251, -106], "600 K": [-742, -544, -348, -161], "900 K": [-773, -574, -376, -153]}}, "conductivity_over_relaxation_time_1e18_per_ohm_m_s": {"300 K": [0.011, 0.11, 1.1, 9.3], "600 K": [0.0091, 0.091, 0.89, 7.8], "900 K": [0.0075, 0.075, 0.74, 6.6]}, "conductivity_over_relaxation_time_by_axis_1e18_per_ohm_m_s": {"best conducting": {"300 K": [0.017, 0.17, 1.8, 17], "600 K": [0.016, 0.16, 1.6, 15], "900 K": [0.014, 0.14, 1.4, 12]}, "second": {"300 K": [0.012, 0.12, 1.1, 7.1], "600 K": [0.0074, 0.074, 0.72, 5.2], "900 K": [0.0053, 0.053, 0.51, 4.2]}, "third": {"300 K": [0.0047, 0.047, 0.45, 3.6], "600 K": [0.0039, 0.039, 0.39, 3.6], "900 K": [0.0036, 0.036, 0.36, 3.3]}}, "fermi_level_above_the_conduction_band_bottom_eV": {"300 K": [-0.13, -0.07, 0.0, 0.09], "600 K": [-0.32, -0.2, -0.08, 0.07], "900 K": [-0.53, -0.35, -0.17, 0.04]}, "conductivity_mass_in_electron_masses": {"300 K": [2.5, 2.5, 2.5, 3.0], "600 K": [3.1, 3.1, 3.2, 3.6], "900 K": [3.7, 3.7, 3.8, 4.2]}, "seebeck_mass_in_electron_masses": {"300 K": [3.3, 3.3, 3.3, 3.2], "600 K": [3.0, 3.0, 2.9, 2.6], "900 K": [2.4, 2.4, 2.4, 2.1]}, "highest_power_factor_over_relaxation_time_1e10_W_per_m_K2_s": {"300 K": 9.9, "600 K": 15, "900 K": 17}, "doping_at_that_power_factor_per_cm3": {"300 K": 4e+20, "600 K": 6e+20, "900 K": 7e+20}, "seebeck_coefficient_at_that_power_factor_microvolt_per_K": {"300 K": -151, "600 K": -182, "900 K": -191}, "gap_of_these_bands_eV": 5.35}, "structure": {"cell": {"a": 4.664, "b": 10.726, "c": 10.687, "beta": 95.44}, "sites": [["Sb", "2e", 0.0788, 0.25, 0.4776], ["Sb", "2e", 0.6478, 0.25, 0.0795], ["Sb", "4f", 0.3055, 0.5608, 0.2274], ["F", "2e", 0.3424, 0.25, 0.624], ["F", "2e", 0.3667, 0.25, 0.935], ["F", "2e", 0.8087, 0.25, 0.3344], ["F", "2e", 0.8511, 0.25, 0.7868], ["F", "4f", 0.0905, 0.0091, 0.7829], ["F", "4f", 0.1367, 0.6246, 0.4476], ["F", "4f", 0.2434, 0.5803, 0.0414], ["F", "4f", 0.2955, 0.1241, 0.4062], ["F", "4f", 0.367, 0.129, 0.1512]], "relaxed_in": "r²SCAN+rVV10", "starting_structure": "a calculated one from the Materials Project"}, "ground_state": {"method": "r²SCAN+rVV10", "program": "dft", "energy_above_hull_meV_per_atom": 0, "magnetic_order": "none"}, "notes_on_the_results": {"notes": ["The bands are r²SCAN's, corrected by a fit to HSE06's own levels at 36 k-points. Near the edges the fit misses a point that is left out of it by about 3 meV, on average.", "The bands have a gap of 5.35 eV, against a gap of 4.50 eV in r²SCAN with spin–orbit coupling.", "Within 0.3 eV of their bottom, the conduction bands have minima at Γ (one valley), at the zone-boundary point k = (0.5, 0, 0) (one valley, 0.04 eV higher) and at Γ (one valley, 0.09 eV higher). Here k is in the reciprocal axes of the conventional cell. Valleys with a barrier of under 15 meV between them count as one. Where two bands cross, the interpolation can make the crossing look like a valley.", "The sums count the calculated bands' states within 1.2 eV of the band edges, with BoltzTraP2's limit on the Fermi function's argument (fd._FD_XMAX) set to 60. For the second set, our script finds the mean squared velocity at each energy in bins of 0.005 meV, on up to eight randomly shifted k-meshes.", "BoltzTraP2 interpolated the bands from 350 k-points that symmetry leaves distinct, and misses further points near the edges by about 1 meV. The crystal's lattice planes lie up to 10.7 Å apart, so each k-point near a band edge was put on a line of 12 across the zone, at right angles to those planes. As a check, the sums were repeated with lines of half as many, and with a Fourier series that is smoother from one line to the next, each time with other random shifts. That changes the given tables of Seebeck coefficients and conductivities by 5% or less, with a coefficient's size taken as at least 86 μV/K and at most 500."]}, "run_times": {"this_property": ["r²SCAN single point, 2 runs (36 atoms): 13 s (20 k-points) and 61 s (72 k-points) on 4 vCPUs.", "r²SCAN single point with band energies (36 atoms, 20 k-points, bands at 75 k-points): 3 s on one H100 GPU.", "r²SCAN single point with band energies (36 atoms, 20 k-points, bands at 10 k-points): 31 s on 4 vCPUs (Intel Xeon 6975P-C).", "r²SCAN+SOC single point with band energies, 7 runs (36 atoms, 20 k-points): from 33 s (bands at 26 k-points) to 99 s (bands at 39 k-points) on 16 vCPUs, summing to 7.9 min.", "Gaussian-process model of a hybrid's correction to the bands, 3 runs: 1 to 2 s each on 4 vCPUs (Intel Xeon), summing to 4 s.", "HSE06+SOC single point with band energies, 5 runs (36 atoms, 8 k-points, bands at 6 k-points, light settings): 2.0 to 4.7 min each on 32 vCPUs, summing to 17 min.", "r²SCAN+SOC single point with band energies, 5 runs (36 atoms, 20 k-points): from 97 s to 3.0 min (both of those: bands at 41 k-points) on 16 vCPUs (Intel Xeon), summing to 10 min.", "BoltzTraP2, band interpolation and Boltzmann transport, 3 runs (36 atoms, 10 bands): from 12 s (176 irreducible k-points) to 15 s (350 irreducible k-points) on 4 vCPUs (Intel Xeon), summing to 42 s.", "BoltzTraP2, band interpolation and search for valleys (36 atoms, 10 bands, 148 irreducible k-points): 2 s on 4 vCPUs (Intel Xeon).", "Together these used 14 vCPU-hours and 3 s of an H100."]}}